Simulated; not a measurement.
{"formula": "Co2Pd2Pt3", "space_group": "C2/m", "property": "relaxed structure and formation energy", "method": {"name": "r²SCAN", "program": "our DFT code", "known_error": "On magnetic metals in our tests, it missed measured formation enthalpies by 0.08 eV per atom and volumes by 2% on average. Its competing phases and elements may have used any of our builds. Put on one zero, their energies agreed within 0.13 meV per atom in nine of ten, but about one magnetic run in fifty ended in another state."}, "notes": ["A learned potential took the relaxation's first steps, and DFT finished it. No distortion of lower symmetry was looked for, except any that an order of spins or orbitals brings, so the crystal may be unstable against one.", "The values with spin–orbit coupling rest on a further run, with no atom moved and the spins started along c. All the others leave it out. In our tests on six compounds, our DFT code and VASP differed by 0.01 eV per atom on average in the coupling's effect on the formation energy.", "The hull is built from a list of measured and predicted phases of these elements, in the same method. Most of those were relaxed by a learned potential and then loosely by DFT, which in a few left the potential's cell as it was.", "In our tests the cohesive energies of 22 transition metals missed by 0.4 eV per atom on average, and a compound carries its elements' errors in proportion.", "The states at the Fermi level are averaged over about 0.1 eV.", "A label such as Pt1 counts that element's sites, in the structure's order.", "The formation energy is relative to ferromagnetic fcc Co (lower in r²SCAN than its usual form), fcc Pd (ferromagnetic in r²SCAN, unlike the real metal; the moments lower that metal by about 10 meV per Pd atom) and fcc Pt.", "Our list of phases has no other structure of this formula, so none was compared.", "r²SCAN puts the magnetic metals Cr, Fe and Co too low in energy beside many of their compounds, so one that has been made can seem unstable, most of all where that element is among its competing phases. In our tests, the formation energies of CoSb, Co₂P, Zr₂Co, HfCo₂, FeGe, FeSi and Cr₃Si lay about 0.1 to 0.2 eV per atom above measured ones, but those of Pt's alloys with Cr or Fe (CrPt₃, FePt, FePt₃ and Fe₃Pt) lay about as far below.", "r²SCAN can give a metal moments that are too large, or that the real one lacks, and can choose the wrong order."], "values": {"formation_energy_eV_per_atom": -0.088, "energy_above_hull_meV_per_atom": 33, "cohesive_energy_eV_per_atom": 5.04, "band_gap_eV": 0.0, "states_at_fermi_level_per_eV_per_atom": 0.76, "unenhanced_sommerfeld_coefficient_mJ_per_K2_per_mol_of_atoms": 1.8, "density_g_per_cm3": 15.35, "volume_Å3_per_atom": 14.16, "magnetic_order": "ferromagnetic", "kind_of_order_is_decided_in_this_method": true, "net_moment_μB_per_formula_unit": 5.83, "formation_energy_with_spin_orbit_eV_per_atom": -0.078, "band_gap_with_spin_orbit_eV": 0.0, "states_at_fermi_level_with_spin_orbit_per_eV_per_atom": 0.8, "dimensions_of_bonding": 3, "is_polar": false, "nearest_neighbours_Å": {"Co–Co": 2.61, "Co–Pt": 2.62, "Pd–Pd": 2.69}, "neighbours": {"Co": "2 Co at 2.61 Å, 7 Pt at 2.62 to 2.76 Å and 3 Pd (2 at 2.76 and 1 at 2.77 Å) [cuboctahedron]", "Pd": "3 Pd (2 at 2.69 and 1 at 2.73 Å), 6 Pt (1 at 2.71, 1 at 2.75 and 4 at 2.76 Å) and 3 Co (2 at 2.76 and 1 at 2.77 Å) [cuboctahedron]", "Pt1": "6 Co (2 at 2.65 and 4 at 2.72 Å), 4 Pt at 2.67 Å and 2 Pd at 2.75 Å [cuboctahedron]", "Pt2": "4 Co (1 at 2.62, 2 at 2.67 and 1 at 2.76 Å), 3 Pt (2 at 2.67 and 1 at 2.89 Å) and 5 Pd (1 at 2.71 and 4 at 2.76 Å) [cuboctahedron]"}, "lowest_mixture_of_other_formulas": [{"formula": "CoPdPt2", "space_group": "P4/mmm", "share_of_atoms": 0.808, "formation_energy_eV_per_atom": -0.133, "structure_is_by_analogy": true}, {"formula": "Co3Pt", "space_group": "P6_3/mmc", "share_of_atoms": 0.098, "formation_energy_eV_per_atom": -0.117, "structure_is_from": "the Materials Project"}, {"formula": "CoPd8", "space_group": "I4/mmm", "share_of_atoms": 0.094, "formation_energy_eV_per_atom": -0.021, "structure_is_from": "OQMD"}], "energy_above_that_mixture_meV_per_atom": 33}, "structure": {"cell": {"a": 8.574, "b": 3.824, "c": 6.098, "beta": 97.62}, "sites": [["Co", "4i", 0.2814, 0, 0.8667], ["Pd", "4i", 0.1447, 0, 0.4297], ["Pt", "2a", 0, 0, 0], ["Pt", "4i", 0.4257, 0, 0.273]], "relaxed_in": "r²SCAN", "before_relaxation": {"source": "a calculated one from the Alexandria database", "space_group": "C2/m", "cell": {"a": 8.623, "b": 3.847, "c": 6.152, "beta": 98.35}, "sites": [["Co", "4i", 0.2807, 0, 0.8671], ["Pd", "4i", 0.1442, 0, 0.4297], ["Pt", "2a", 0, 0, 0], ["Pt", "4i", 0.4246, 0, 0.2717]]}}, "run_times": {"relaxation_and_ground_state": ["The learned potential PET-OMat, first guess at the structure, which DFT may not use (7 atoms): 13 s on 4 vCPUs (AMD EPYC).", "Our DFT code, r²SCAN single point, 6 runs (7 atoms): from 17 s (360 k-points, light settings) to 65 s (360 k-points, spin-polarised, light settings) on 4 vCPUs (Intel Xeon), summing to 3.7 min.", "Our DFT code, r²SCAN single point, 14 runs (spin-polarised): from 26 s (14 atoms, 180 k-points, light settings) to 2.7 min (14 atoms, 480 k-points) on 16 vCPUs, summing to 15 min.", "Our DFT code, r²SCAN relaxation, 5 runs (spin-polarised): from 26 s (7 atoms, 400 k-points, 5 steps) to 3.0 min (28 atoms, 240 k-points, 5 steps) on 16 vCPUs, summing to 7.9 min.", "Our DFT code, r²SCAN single point (14 atoms, 192 k-points, spin-polarised, light settings): 42 s on 16 vCPUs (Intel Xeon).", "Our DFT code, r²SCAN single point with band energies (7 atoms, 960 k-points, bands at 593 k-points, spin-polarised): 63 s on 16 vCPUs (Intel Xeon).", "Our DFT code, r²SCAN single point with density of states (7 atoms, 240 k-points, 1,920-point k-mesh for the density of states, spin-polarised): 22 s on 16 vCPUs (Intel Xeon).", "Our DFT code, r²SCAN+SOC single point with density of states (7 atoms, 240 k-points, 1,920-point k-mesh for the density of states): 82 s on 16 vCPUs (Intel Xeon).", "Together these used 7.2 vCPU-hours."]}}